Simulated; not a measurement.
{"series": "added Cl, on bare Si₀.₅Ge₀.₅(100), with buckled dimers (p(2×2))", "what_changes": "the coverage", "about": "These values are gathered from the members' own records, and the series may have further members that aren't given here. A pair of members is compared in the methods that have both. The methods disagree on it if two put it in opposite orders, each by more than any stated margin, and it's otherwise too close to tell if one is within that margin. Signs are counted likewise. A percentage is null where the mean size is within the margin. Agreement between methods doesn't show that they're right.", "quantities": [{"quantity": "the mean energy of 1/2 Cl₂(g) → Cl(surface), in eV", "methods_and_checks": ["r²SCAN+rVV10, on the lowest structures that a search on learned potentials and DFT's relaxations found. A mean or a change counts from the starting surface. RPBE, rev-vdW-DF2 and HSE06 are single points on the r²SCAN+rVV10 structures and lattice, and of those only rev-vdW-DF2 has dispersion. The cell keeps the untreated lattice, so a modified layer can be strained. Energies have no zero-point, thermal or spin–orbit terms, and none is a barrier. Against measurements, r²SCAN+rVV10 overbound atoms on metals by a mean 12% of their bonds (28% for halogens), where RPBE erred by 5%, and its shifts of levels were off by 38%. Both missed our marks. No binding energy was checked on a semiconductor."], "members": [{"member": "1.6 per nm², or 1/4 for each (1×1) cell of the unreconstructed face", "note": "The added atoms lie on the surface, and break none of its back bonds.", "r²SCAN+rVV10": -2.57, "RPBE": -2.1, "rev-vdW-DF2": -2.33, "HSE06": -2.38}, {"member": "3.3 per nm², or 1/2 for each (1×1) cell of the unreconstructed face", "note": "The added atoms lie on the surface, and break none of its back bonds.", "r²SCAN+rVV10": -2.62, "RPBE": -2.16, "rev-vdW-DF2": -2.38, "HSE06": -2.44}, {"member": "4.9 per nm², or 3/4 for each (1×1) cell of the unreconstructed face", "note": "The added atoms lie on the surface, and break none of its back bonds.", "r²SCAN+rVV10": -2.54, "RPBE": -2.05, "rev-vdW-DF2": -2.28, "HSE06": -2.36}, {"member": "6.5 per nm², or 1 for each (1×1) cell of the unreconstructed face", "note": "The added atoms lie on the surface, and break none of its back bonds.", "r²SCAN+rVV10": -2.53, "RPBE": -2.01, "rev-vdW-DF2": -2.25, "HSE06": -2.34}, {"member": "8.2 per nm², or 5/4 for each (1×1) cell of the unreconstructed face", "note": "Back bonds broken in the cell: 13. Added atoms that lie beneath a neighbour: 0. Atoms other than H, N, O, S and halogens that lie over 1.2 Å from the starting places that they best match: 2 Ge (up to 5.2 Å) and 4 Si (up to 5.5 Å; 2 lifted by over 1.5 Å, and at most 2.7). New bonds among the surface's own atoms: 5 Ge–Ge, 2 Si–Si and 4 Ge–Si.", "r²SCAN+rVV10": -2.33, "RPBE": -1.84, "rev-vdW-DF2": -2.12, "HSE06": -2.11}, {"member": "9.8 per nm², or 3/2 for each (1×1) cell of the unreconstructed face", "note": "Back bonds broken in the cell: 12. Added atoms that lie beneath a neighbour: 0. Atoms other than H, N, O, S and halogens that lie over 1.2 Å from the starting places that they best match: 2 Ge (up to 4.1 Å) and 4 Si (up to 4.8 Å; 2 lifted by over 1.5 Å, and at most 2.8). New bonds among the surface's own atoms: 5 Ge–Ge, 1 Si–Si and 3 Ge–Si.", "r²SCAN+rVV10": -2.25, "RPBE": -1.72, "rev-vdW-DF2": -2.05, "HSE06": -2.01}, {"member": "13.1 per nm², or 2 for each (1×1) cell of the unreconstructed face", "note": "Back bonds broken in the cell: 13. Added atoms that lie beneath a neighbour: 0. Atoms other than H, N, O, S and halogens that lie over 1.2 Å from the starting places that they best match: 4 Ge (up to 5.1 Å) and 5 Si (up to 4.1 Å; 4 lifted by over 1.5 Å, and at most 3.8). With so many moved, another matching of the atoms could give far fewer broken and new bonds. New bonds among the surface's own atoms: 4 Ge–Si and 5 Ge–Ge.", "r²SCAN+rVV10": -2.15, "RPBE": -1.6, "rev-vdW-DF2": -1.94, "HSE06": -1.9}], "agreement": {"margin": 0.03, "all methods": {"on_each_member's_sign": {"agree": 7, "disagree": 0}, "on_each_pair's_order": {"agree": 19, "disagree": 0, "too_close_to_tell": 2}}, "RPBE against r²SCAN+rVV10": {"on_each_member's_sign": {"agree": 7, "disagree": 0}, "on_each_pair's_order": {"agree": 19, "disagree": 0, "too_close_to_tell": 2}, "mean_difference": 0.501, "mean_absolute_difference_as_percent_of_the_mean_size": 20.7, "mean_absolute_difference_in_changes_between_members_as_percent_of_their_mean_size": 18.6}, "rev-vdW-DF2 against r²SCAN+rVV10": {"on_each_member's_sign": {"agree": 7, "disagree": 0}, "on_each_pair's_order": {"agree": 19, "disagree": 0, "too_close_to_tell": 2}, "mean_difference": 0.234, "mean_absolute_difference_as_percent_of_the_mean_size": 9.7, "mean_absolute_difference_in_changes_between_members_as_percent_of_their_mean_size": 16.4}, "HSE06 against r²SCAN+rVV10": {"on_each_member's_sign": {"agree": 7, "disagree": 0}, "on_each_pair's_order": {"agree": 19, "disagree": 0, "too_close_to_tell": 2}, "mean_difference": 0.207, "mean_absolute_difference_as_percent_of_the_mean_size": 8.5, "mean_absolute_difference_in_changes_between_members_as_percent_of_their_mean_size": 15.9}}}, {"quantity": "the rise of the vacuum level over the slab's inside, in eV", "methods_and_checks": [{"for": ["1.6 per nm², or 1/4 for each (1×1) cell of the unreconstructed face", "3.3 per nm², or 1/2 for each (1×1) cell of the unreconstructed face", "4.9 per nm², or 3/4 for each (1×1) cell of the unreconstructed face", "6.5 per nm², or 1 for each (1×1) cell of the unreconstructed face"], "about": "r²SCAN+rVV10, on the lowest structures that a search on learned potentials and DFT's relaxations found. A mean or a change counts from the starting surface. RPBE, rev-vdW-DF2 and HSE06 are single points on the r²SCAN+rVV10 structures and lattice, and of those only rev-vdW-DF2 has dispersion. The cell keeps the untreated lattice, so a modified layer can be strained. Energies have no zero-point, thermal or spin–orbit terms, and none is a barrier. Against measurements, r²SCAN+rVV10 overbound atoms on metals by a mean 12% of their bonds (28% for halogens), where RPBE erred by 5%, and its shifts of levels were off by 38%. Both missed our marks. No binding energy was checked on a semiconductor."}, {"for": ["8.2 per nm², or 5/4 for each (1×1) cell of the unreconstructed face", "9.8 per nm², or 3/2 for each (1×1) cell of the unreconstructed face", "13.1 per nm², or 2 for each (1×1) cell of the unreconstructed face"], "about": "r²SCAN+rVV10, on the lowest structures that a search on learned potentials and DFT's relaxations found. A mean or a change counts from the starting surface. RPBE, rev-vdW-DF2 and HSE06 are single points on the r²SCAN+rVV10 structures and lattice, and of those only rev-vdW-DF2 has dispersion. The cell keeps the untreated lattice, so a modified layer can be strained. Energies have no zero-point, thermal or spin–orbit terms, and none is a barrier. Against measurements, r²SCAN+rVV10 overbound atoms on metals by a mean 12% of their bonds (28% for halogens), where RPBE erred by 5%, and its shifts of levels were off by 38%. Both missed our marks. No binding energy was checked on a semiconductor. A rebuilt layer's shift of levels depends on the structure that its search ended in, which all the methods share. In 76 such layers a second search moved it by a mean 22% (0.24 eV) in r²SCAN+rVV10, and by up to 2 eV, with a change of sign. It moved 78 plain overlayers' shifts by a mean 4%, and seven of those by 0.05 to 0.5 eV."}], "members": [{"member": "1.6 per nm², or 1/4 for each (1×1) cell of the unreconstructed face", "r²SCAN+rVV10": 0.35, "RPBE": 0.36, "rev-vdW-DF2": 0.37, "HSE06": 0.4}, {"member": "3.3 per nm², or 1/2 for each (1×1) cell of the unreconstructed face", "r²SCAN+rVV10": 0.6, "RPBE": 0.64, "rev-vdW-DF2": 0.64, "HSE06": 0.67}, {"member": "4.9 per nm², or 3/4 for each (1×1) cell of the unreconstructed face", "r²SCAN+rVV10": 0.84, "RPBE": 0.88, "rev-vdW-DF2": 0.89, "HSE06": 0.94}, {"member": "6.5 per nm², or 1 for each (1×1) cell of the unreconstructed face", "r²SCAN+rVV10": 1.04, "RPBE": 1.09, "rev-vdW-DF2": 1.09, "HSE06": 1.17}, {"member": "8.2 per nm², or 5/4 for each (1×1) cell of the unreconstructed face", "r²SCAN+rVV10": 0.43, "RPBE": 0.51, "rev-vdW-DF2": 0.51, "HSE06": 0.54}, {"member": "9.8 per nm², or 3/2 for each (1×1) cell of the unreconstructed face", "r²SCAN+rVV10": 0.32, "RPBE": 0.39, "rev-vdW-DF2": 0.41, "HSE06": 0.42}, {"member": "13.1 per nm², or 2 for each (1×1) cell of the unreconstructed face", "r²SCAN+rVV10": 0.61, "RPBE": 0.68, "rev-vdW-DF2": 0.71, "HSE06": 0.74}], "agreement": {"margin": 0.03, "all methods": {"on_each_member's_sign": {"agree": 7, "disagree": 0}, "on_each_pair's_order": {"agree": 19, "disagree": 0, "too_close_to_tell": 2}}, "RPBE against r²SCAN+rVV10": {"on_each_member's_sign": {"agree": 7, "disagree": 0}, "on_each_pair's_order": {"agree": 19, "disagree": 0, "too_close_to_tell": 2}, "mean_difference": 0.0514, "mean_absolute_difference_as_percent_of_the_mean_size": 8.6, "mean_absolute_difference_in_changes_between_members_as_percent_of_their_mean_size": 9.0}, "rev-vdW-DF2 against r²SCAN+rVV10": {"on_each_member's_sign": {"agree": 7, "disagree": 0}, "on_each_pair's_order": {"agree": 19, "disagree": 0, "too_close_to_tell": 2}, "mean_difference": 0.0614, "mean_absolute_difference_as_percent_of_the_mean_size": 10.3, "mean_absolute_difference_in_changes_between_members_as_percent_of_their_mean_size": 11.1}, "HSE06 against r²SCAN+rVV10": {"on_each_member's_sign": {"agree": 7, "disagree": 0}, "on_each_pair's_order": {"agree": 19, "disagree": 0, "too_close_to_tell": 2}, "mean_difference": 0.0986, "mean_absolute_difference_as_percent_of_the_mean_size": 16.5, "mean_absolute_difference_in_changes_between_members_as_percent_of_their_mean_size": 11.1}}}, {"quantity": "the energy to take off SiCl(g), in eV", "methods_and_checks": ["r²SCAN+rVV10. Each value is one local removal from the lowest structure that a search found, with ligands from within 5 Å. What stays behind was only relaxed, so a value is an upper bound, and can jump by several eV between members with the atom that was within reach and how well its hole heals. All the methods share those structures, so their agreement doesn't make such a jump a trend in etching. None has been checked against a measurement. RPBE, rev-vdW-DF2 and HSE06 are single points on the r²SCAN+rVV10 structures and lattice, and of those only rev-vdW-DF2 has dispersion. The cell keeps the untreated lattice, so a modified layer can be strained. Energies have no zero-point, thermal or spin–orbit terms, and none is a barrier."], "members": [{"member": "1.6 per nm², or 1/4 for each (1×1) cell of the unreconstructed face", "note": "Bonds cut: 2 Ge–Si and 1 Si–Si. It had 1 of its 1 ligand already.", "r²SCAN+rVV10": 5.04, "RPBE": 3.94, "rev-vdW-DF2": 4.49, "HSE06": 4.77}, {"member": "3.3 per nm², or 1/2 for each (1×1) cell of the unreconstructed face", "note": "Bonds cut: 2 Ge–Si and 1 Si–Si. It had 1 of its 1 ligand already.", "r²SCAN+rVV10": 4.84, "RPBE": 3.88, "rev-vdW-DF2": 4.45, "HSE06": 4.56}, {"member": "4.9 per nm², or 3/4 for each (1×1) cell of the unreconstructed face", "note": "Bonds cut: 3 Ge–Si. It had 1 of its 1 ligand already. Its own record lists a doubt.", "r²SCAN+rVV10": 4.95, "RPBE": 3.69, "rev-vdW-DF2": 4.31, "HSE06": 4.63}, {"member": "6.5 per nm², or 1 for each (1×1) cell of the unreconstructed face", "note": "Bonds cut: 3 Ge–Si. It had 1 of its 1 ligand already. With the rest in its lowest known form it would be 4.73 eV in r²SCAN+rVV10.", "r²SCAN+rVV10": 5.52, "RPBE": 4.17, "rev-vdW-DF2": 4.82, "HSE06": 5.25}], "agreement": {"margin": 0.03, "all methods": {"on_each_member's_sign": {"agree": 4, "disagree": 0}, "on_each_pair's_order": {"agree": 5, "disagree": 1}}, "RPBE against r²SCAN+rVV10": {"on_each_member's_sign": {"agree": 4, "disagree": 0}, "on_each_pair's_order": {"agree": 5, "disagree": 1}, "mean_difference": -1.17, "mean_absolute_difference_as_percent_of_the_mean_size": 22.9, "mean_absolute_difference_in_changes_between_members_as_percent_of_their_mean_size": 62.4}, "rev-vdW-DF2 against r²SCAN+rVV10": {"on_each_member's_sign": {"agree": 4, "disagree": 0}, "on_each_pair's_order": {"agree": 5, "disagree": 1}, "mean_difference": -0.57, "mean_absolute_difference_as_percent_of_the_mean_size": 11.2, "mean_absolute_difference_in_changes_between_members_as_percent_of_their_mean_size": 47.9}, "HSE06 against r²SCAN+rVV10": {"on_each_member's_sign": {"agree": 4, "disagree": 0}, "on_each_pair's_order": {"agree": 6, "disagree": 0}, "mean_difference": -0.285, "mean_absolute_difference_as_percent_of_the_mean_size": 5.6, "mean_absolute_difference_in_changes_between_members_as_percent_of_their_mean_size": 7.5}}}, {"quantity": "the energy to take off GeCl₄(g), in eV", "methods_and_checks": ["r²SCAN+rVV10. Each value is one local removal from the lowest structure that a search found, with ligands from within 5 Å. What stays behind was only relaxed, so a value is an upper bound, and can jump by several eV between members with the atom that was within reach and how well its hole heals. All the methods share those structures, so their agreement doesn't make such a jump a trend in etching. None has been checked against a measurement. RPBE, rev-vdW-DF2 and HSE06 are single points on the r²SCAN+rVV10 structures and lattice, and of those only rev-vdW-DF2 has dispersion. The cell keeps the untreated lattice, so a modified layer can be strained. Energies have no zero-point, thermal or spin–orbit terms, and none is a barrier."], "members": [{"member": "3.3 per nm², or 1/2 for each (1×1) cell of the unreconstructed face", "note": "Bonds cut: 1 Ge–Ge, 2 Ge–Si and 4 Si–Cl. It had none of its 4 ligands, and took 4 from other atoms. With the rest in its lowest known form it would be 6.42 eV in r²SCAN+rVV10.", "r²SCAN+rVV10": 6.75, "RPBE": 5.22, "rev-vdW-DF2": 6.18, "HSE06": 6.28}, {"member": "4.9 per nm², or 3/4 for each (1×1) cell of the unreconstructed face", "note": "Bonds cut: 2 Ge–Si, 1 Ge–Ge and 3 Si–Cl. It had 1 of its 4 ligands, and took 3 from other atoms.", "r²SCAN+rVV10": 6.87, "RPBE": 5.1, "rev-vdW-DF2": 6.1, "HSE06": 6.41}, {"member": "6.5 per nm², or 1 for each (1×1) cell of the unreconstructed face", "note": "Bonds cut: 2 Ge–Ge, 1 Ge–Si and 3 Si–Cl. It had 1 of its 4 ligands, and took 3 from other atoms. With the rest in its lowest known form it would be 5.35 eV in r²SCAN+rVV10.", "r²SCAN+rVV10": 7.02, "RPBE": 5.11, "rev-vdW-DF2": 6.21, "HSE06": 6.33}, {"member": "8.2 per nm², or 5/4 for each (1×1) cell of the unreconstructed face", "note": "Bonds cut: 2 Ge–Ge, 2 Ge–Si and 4 Si–Cl. It had none of its 4 ligands, and took 4 from other atoms. With the rest in its lowest known form it would be 4.45 eV in r²SCAN+rVV10.", "r²SCAN+rVV10": 5.2, "RPBE": 3.36, "rev-vdW-DF2": 4.98, "HSE06": 4.41}, {"member": "9.8 per nm², or 3/2 for each (1×1) cell of the unreconstructed face", "note": "Bonds cut: 2 Ge–Ge, 2 Ge–Si and 4 Si–Cl. It had none of its 4 ligands, and took 4 from other atoms.", "r²SCAN+rVV10": 3.18, "RPBE": 1.29, "rev-vdW-DF2": 2.95, "HSE06": 2.22}, {"member": "13.1 per nm², or 2 for each (1×1) cell of the unreconstructed face", "note": "Bonds cut: 3 Ge–Si, 1 Ge–Ge and 4 Si–Cl. It had none of its 4 ligands, and took 4 from other atoms.", "r²SCAN+rVV10": 3.18, "RPBE": 0.78, "rev-vdW-DF2": 3.06, "HSE06": 2.09}], "agreement": {"margin": 0.03, "all methods": {"on_each_member's_sign": {"agree": 6, "disagree": 0}, "on_each_pair's_order": {"agree": 11, "disagree": 4}}, "RPBE against r²SCAN+rVV10": {"on_each_member's_sign": {"agree": 6, "disagree": 0}, "on_each_pair's_order": {"agree": 11, "disagree": 2, "too_close_to_tell": 2}, "mean_difference": -1.89, "mean_absolute_difference_as_percent_of_the_mean_size": 35.2, "mean_absolute_difference_in_changes_between_members_as_percent_of_their_mean_size": 15.1}, "rev-vdW-DF2 against r²SCAN+rVV10": {"on_each_member's_sign": {"agree": 6, "disagree": 0}, "on_each_pair's_order": {"agree": 12, "disagree": 1, "too_close_to_tell": 2}, "mean_difference": -0.453, "mean_absolute_difference_as_percent_of_the_mean_size": 8.4, "mean_absolute_difference_in_changes_between_members_as_percent_of_their_mean_size": 17.1}, "HSE06 against r²SCAN+rVV10": {"on_each_member's_sign": {"agree": 6, "disagree": 0}, "on_each_pair's_order": {"agree": 13, "disagree": 1, "too_close_to_tell": 1}, "mean_difference": -0.743, "mean_absolute_difference_as_percent_of_the_mean_size": 13.9, "mean_absolute_difference_in_changes_between_members_as_percent_of_their_mean_size": 14.8}}}, {"quantity": "the energy to take off GeCl(g), in eV", "methods_and_checks": ["r²SCAN+rVV10. Each value is one local removal from the lowest structure that a search found, with ligands from within 5 Å. What stays behind was only relaxed, so a value is an upper bound, and can jump by several eV between members with the atom that was within reach and how well its hole heals. All the methods share those structures, so their agreement doesn't make such a jump a trend in etching. None has been checked against a measurement. RPBE, rev-vdW-DF2 and HSE06 are single points on the r²SCAN+rVV10 structures and lattice, and of those only rev-vdW-DF2 has dispersion. The cell keeps the untreated lattice, so a modified layer can be strained. Energies have no zero-point, thermal or spin–orbit terms, and none is a barrier."], "members": [{"member": "4.9 per nm², or 3/4 for each (1×1) cell of the unreconstructed face", "note": "Bonds cut: 3 Ge–Ge, 1 Ge–Si and 1 Si–Cl. It had none of its 1 ligand, and took 1 from other atoms. Its own record lists a doubt.", "r²SCAN+rVV10": 4.75, "RPBE": 3.42, "rev-vdW-DF2": 4.12, "HSE06": 4.34}, {"member": "6.5 per nm², or 1 for each (1×1) cell of the unreconstructed face", "note": "Bonds cut: 2 Ge–Ge and 1 Ge–Si. It had 1 of its 1 ligand already. With the rest in its lowest known form it would be 4.63 eV in r²SCAN+rVV10.", "r²SCAN+rVV10": 5.09, "RPBE": 3.72, "rev-vdW-DF2": 4.44, "HSE06": 4.82}], "agreement": {"margin": 0.03, "all methods": {"on_each_member's_sign": {"agree": 2, "disagree": 0}, "on_each_pair's_order": {"agree": 1, "disagree": 0}}, "RPBE against r²SCAN+rVV10": {"on_each_member's_sign": {"agree": 2, "disagree": 0}, "on_each_pair's_order": {"agree": 1, "disagree": 0}, "mean_difference": -1.35, "mean_absolute_difference_as_percent_of_the_mean_size": 27.4, "mean_absolute_difference_in_changes_between_members_as_percent_of_their_mean_size": 11.8}, "rev-vdW-DF2 against r²SCAN+rVV10": {"on_each_member's_sign": {"agree": 2, "disagree": 0}, "on_each_pair's_order": {"agree": 1, "disagree": 0}, "mean_difference": -0.64, "mean_absolute_difference_as_percent_of_the_mean_size": 13.0, "mean_absolute_difference_in_changes_between_members_as_percent_of_their_mean_size": 5.9}, "HSE06 against r²SCAN+rVV10": {"on_each_member's_sign": {"agree": 2, "disagree": 0}, "on_each_pair's_order": {"agree": 1, "disagree": 0}, "mean_difference": -0.34, "mean_absolute_difference_as_percent_of_the_mean_size": 6.9, "mean_absolute_difference_in_changes_between_members_as_percent_of_their_mean_size": 41.2}}}, {"quantity": "the energy to take off SiCl₄(g), in eV", "methods_and_checks": ["r²SCAN+rVV10. Each value is one local removal from the lowest structure that a search found, with ligands from within 5 Å. What stays behind was only relaxed, so a value is an upper bound, and can jump by several eV between members with the atom that was within reach and how well its hole heals. All the methods share those structures, so their agreement doesn't make such a jump a trend in etching. None has been checked against a measurement. RPBE, rev-vdW-DF2 and HSE06 are single points on the r²SCAN+rVV10 structures and lattice, and of those only rev-vdW-DF2 has dispersion. The cell keeps the untreated lattice, so a modified layer can be strained. Energies have no zero-point, thermal or spin–orbit terms, and none is a barrier."], "members": [{"member": "6.5 per nm², or 1 for each (1×1) cell of the unreconstructed face", "note": "Bonds cut: 3 Ge–Si and 3 Ge–Cl. It had 1 of its 4 ligands, and took 3 from other atoms.", "r²SCAN+rVV10": 3.44, "RPBE": 1.58, "rev-vdW-DF2": 2.67, "HSE06": 2.82}, {"member": "8.2 per nm², or 5/4 for each (1×1) cell of the unreconstructed face", "note": "Bonds cut: 1 Ge–Si, 1 Si–Si and 2 Si–Cl. It had 2 of its 4 ligands, and took 2 from other atoms. With the rest in its lowest known form it would be 2.29 eV in r²SCAN+rVV10.", "r²SCAN+rVV10": 2.46, "RPBE": 1.35, "rev-vdW-DF2": 2.19, "HSE06": 1.96}, {"member": "9.8 per nm², or 3/2 for each (1×1) cell of the unreconstructed face", "note": "Bonds cut: 1 Ge–Si and 1 Si–Cl. It had 3 of its 4 ligands, and took 1 from other atoms.", "r²SCAN+rVV10": 1.33, "RPBE": -0.33, "rev-vdW-DF2": 1.19, "HSE06": 0.47}, {"member": "13.1 per nm², or 2 for each (1×1) cell of the unreconstructed face", "note": "Bonds cut: 1 Ge–Si and 1 Si–Cl. It had 3 of its 4 ligands, and took 1 from other atoms.", "r²SCAN+rVV10": 1.03, "RPBE": -1.48, "rev-vdW-DF2": 0.61, "HSE06": -0.07}], "agreement": {"margin": 0.03, "all methods": {"on_each_member's_sign": {"agree": 2, "disagree": 2}, "on_each_pair's_order": {"agree": 6, "disagree": 0}}, "RPBE against r²SCAN+rVV10": {"on_each_member's_sign": {"agree": 2, "disagree": 2}, "on_each_pair's_order": {"agree": 6, "disagree": 0}, "mean_difference": -1.78, "mean_absolute_difference_as_percent_of_the_mean_size": 86.4, "mean_absolute_difference_in_changes_between_members_as_percent_of_their_mean_size": 52.6}, "rev-vdW-DF2 against r²SCAN+rVV10": {"on_each_member's_sign": {"agree": 4, "disagree": 0}, "on_each_pair's_order": {"agree": 6, "disagree": 0}, "mean_difference": -0.4, "mean_absolute_difference_as_percent_of_the_mean_size": 19.4, "mean_absolute_difference_in_changes_between_members_as_percent_of_their_mean_size": 24.4}, "HSE06 against r²SCAN+rVV10": {"on_each_member's_sign": {"agree": 3, "disagree": 1}, "on_each_pair's_order": {"agree": 6, "disagree": 0}, "mean_difference": -0.77, "mean_absolute_difference_as_percent_of_the_mean_size": 37.3, "mean_absolute_difference_in_changes_between_members_as_percent_of_their_mean_size": 24.4}}}, {"quantity": "the energy to take off SiCl₃(g), in eV", "methods_and_checks": ["r²SCAN+rVV10. Each value is one local removal from the lowest structure that a search found, with ligands from within 5 Å. What stays behind was only relaxed, so a value is an upper bound, and can jump by several eV between members with the atom that was within reach and how well its hole heals. All the methods share those structures, so their agreement doesn't make such a jump a trend in etching. None has been checked against a measurement. RPBE, rev-vdW-DF2 and HSE06 are single points on the r²SCAN+rVV10 structures and lattice, and of those only rev-vdW-DF2 has dispersion. The cell keeps the untreated lattice, so a modified layer can be strained. Energies have no zero-point, thermal or spin–orbit terms, and none is a barrier."], "members": [{"member": "9.8 per nm², or 3/2 for each (1×1) cell of the unreconstructed face", "note": "Bonds cut: 1 Ge–Si. It had 3 of its 3 ligands already.", "r²SCAN+rVV10": 2.3, "RPBE": 0.79, "rev-vdW-DF2": 2.21, "HSE06": 1.63}, {"member": "13.1 per nm², or 2 for each (1×1) cell of the unreconstructed face", "note": "Bonds cut: 1 Ge–Si. It had 3 of its 3 ligands already.", "r²SCAN+rVV10": 1.85, "RPBE": -0.38, "rev-vdW-DF2": 1.68, "HSE06": 0.92}], "agreement": {"margin": 0.03, "all methods": {"on_each_member's_sign": {"agree": 1, "disagree": 1}, "on_each_pair's_order": {"agree": 1, "disagree": 0}}, "RPBE against r²SCAN+rVV10": {"on_each_member's_sign": {"agree": 1, "disagree": 1}, "on_each_pair's_order": {"agree": 1, "disagree": 0}, "mean_difference": -1.87, "mean_absolute_difference_as_percent_of_the_mean_size": 90.1, "mean_absolute_difference_in_changes_between_members_as_percent_of_their_mean_size": 160.0}, "rev-vdW-DF2 against r²SCAN+rVV10": {"on_each_member's_sign": {"agree": 2, "disagree": 0}, "on_each_pair's_order": {"agree": 1, "disagree": 0}, "mean_difference": -0.13, "mean_absolute_difference_as_percent_of_the_mean_size": 6.3, "mean_absolute_difference_in_changes_between_members_as_percent_of_their_mean_size": 17.8}, "HSE06 against r²SCAN+rVV10": {"on_each_member's_sign": {"agree": 2, "disagree": 0}, "on_each_pair's_order": {"agree": 1, "disagree": 0}, "mean_difference": -0.8, "mean_absolute_difference_as_percent_of_the_mean_size": 38.6, "mean_absolute_difference_in_changes_between_members_as_percent_of_their_mean_size": 57.8}}}]}